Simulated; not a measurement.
{"formula": "BaMoO4", "space_group": "I4_1/a", "property": "the gap and the moments in a hybrid functional", "method": {"name": "a hybrid functional, starting from the crystal as relaxed in r²SCAN", "program": "dft", "settings": {"hybrid": "r2SCANh"}, "run_in": "r²SCANh", "as_run": ["The DFT code calculated the crystal as relaxed in r²SCAN, with no atom moved, in r²SCANh, which has 10% exact exchange at every range, with the rest of exchange and correlation from r²SCAN."], "in_general": "Bands and any moments are made self-consistent in the hybrid from the ground state's magnetic order, with atoms held and without spin–orbit coupling. The less a crystal screens, the more exact exchange it needs. In our tests against 125 nonmagnetic solids' measured gaps, HSE06 was mostly nearer where PBE0 gave under 5 eV, which averaged 0.5 too wide. PBE0 was nearer above. Beyond 6.5 eV both fell short. The DFT code gives the levels and the moments, and our own scripts find the band edges among them."}, "notes": ["The DFT code calculated the crystal as relaxed in r²SCAN, with no atom moved, in r²SCANh, which has 10% exact exchange at every range, with the rest of exchange and correlation from r²SCAN."], "values": {"band_gap_by_r²SCANh_in_eV": 5.35}, "structure": {"origin_choice": 2, "cell": {"a": 5.615, "c": 12.761}, "sites": [["Ba", "4a", 0, 0.25, 0.125], ["Mo", "4b", 0, 0.25, 0.625], ["O", "16f", 0.1209, 0.0177, 0.7025]], "relaxed_in": "r²SCAN", "starting_structure": "a measured one from the Crystallography Open Database"}, "notes_on_the_results": {"notes": ["Band gap (r²SCANh): 5.35 eV, direct, at Γ. r²SCAN's own gap is 4.51 eV, and direct."]}, "run_times": {"this_calculation": ["r²SCANh single point with band energies (12 atoms, 32 k-points, bands at 3 k-points): 32 s on 16 vCPUs (Intel Xeon)."]}}